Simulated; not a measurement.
{"formula": "V15Cr", "space_group": "Cmmm", "property": "electric field gradients and quadrupole couplings", "method": {"name": "r²SCAN", "program": "dft", "known_error": "In our tests on 74 crystals, none a known magnet or with a U, 83 quadrupole couplings lay typically 10% from the measured ones, but small ones can be far off, and in four salts with nearly degenerate d orbitals Fe's Mössbauer splittings were mostly 1.6 to 3 times too large."}, "notes": ["The gradients are those of the magnetic state, whose order, uneven filling of the orbitals or slight distortion can give a site a gradient or an asymmetry that the structure's symmetry forbids. An NQR line leaves out the hyperfine field of that order, which would split it.", "The remaining notes are on the crystal's structure and ground state.", "r²SCAN puts the magnetic metals Cr, Fe and Co too low in energy beside many of their compounds, so one that has been made can seem unstable, most of all where that element is among its competing phases.", "r²SCAN can give a metal moments that are too large, or that the real one lacks, and can choose the wrong order."], "caution": "Some of these results are doubtful; see the notes after them.", "values": {"sites": null}, "structure": {"cell": {"a": 5.965, "b": 8.457, "c": 8.401}, "sites": [["V", "2a", 0, 0, 0], ["V", "2b", 0.5, 0, 0], ["V", "2c", 0.5, 0, 0.5], ["V", "4e", 0.25, 0.25, 0], ["V", "4f", 0.25, 0.25, 0.5], ["V", "8n", 0, 0.2519, 0.2494], ["V", "8o", 0.2449, 0, 0.2595], ["Cr", "2d", 0, 0, 0.5]], "relaxed_in": "r²SCAN", "starting_structure": "a guess, made by putting other elements into another crystal's structure, and relaxing or resizing it with learned potentials"}, "ground_state": {"method": "r²SCAN", "program": "dft", "energy_above_hull_meV_per_atom": 5, "magnetic_order": "antiferromagnetic"}, "notes_on_the_results": {"notes": ["The gradients are for atoms at rest. Vzz is the tensor's principal value of largest size, in 10²¹ V/m², and η its asymmetry. C_Q is the size of eQVzz/h, for ⁵¹V, which has spin 7/2 and Q = −52 mb (Stone, IAEA, INDC(NDS)-0833, 2021). A site's number counts its element's sites in the structure's order. None is given as a value, since a gradient at V didn't settle.", "At V1, Vzz = +0.56 along a and η = 0.41, so ⁵¹V has C_Q = 0.699 MHz and its highest NQR line at 0.147 MHz.", "At V2, Vzz = +0.54 along a and η = 0.03, so ⁵¹V has C_Q = 0.673 MHz and its highest NQR line at 0.144 MHz. A coarser mesh of k-points changes it by 11%.", "At V3, Vzz = +0.71 along c and η = 0.19, so ⁵¹V has C_Q = 0.892 MHz and its highest NQR line at 0.190 MHz. A coarser mesh of k-points changes it by 20%.", "At V4, Vzz = +0.86 along b and η = 0.27, so ⁵¹V has C_Q = 1.08 MHz and its highest NQR line at 0.230 MHz. A coarser mesh of k-points changes it by 6%.", "At V5, Vzz = −1.12 at 83° to its shortest bond (to V) and η = 0.21, so ⁵¹V has C_Q = 1.41 MHz and its highest NQR line at 0.302 MHz. A coarser mesh of k-points changes it by 8%.", "The gradient at V6 didn't settle, since its Vzz of about +0.18 changes by 0.06 on a coarser mesh of k-points.", "At V7, Vzz = +0.32 at 89° to its shortest bond (to Cr) and η = 0.74, so ⁵¹V has C_Q = 0.401 MHz and its highest NQR line at 0.081 MHz. A coarser mesh of k-points changes it by 7%.", "By Löwdin's projections, V3's d orbitals hold 4.06 electrons, and dxy + dx²−y² − (dxz + dyz)/2 − dz² is −0.03, with z along the axis of Vzz; V4's d orbitals hold 4.06 electrons, and dxy + dx²−y² − (dxz + dyz)/2 − dz² is +0.03, with z along the axis of Vzz; V5's d orbitals hold 4.00 electrons, and dxy + dx²−y² − (dxz + dyz)/2 − dz² is +0.05, with z along the axis of Vzz. These counts move charge from anions to cations, so they compare only between sites with like neighbours, and to about 0.03 electron. A positive imbalance makes Vzz more positive, but uneven p orbitals, which aren't counted, often outweigh it.", "Vzz at other sites: Cr −0.58.", "At another element's site that isn't called unsure, a coarser mesh of k-points may change the gradient by up to a quarter, or by 0.04 × 10²¹ V/m² where it is small."]}, "run_times": {"this_property": ["r²SCAN single point with electric field gradients, 2 runs (32 atoms, spin-polarised): 3.2 min (128 k-points) and 4.7 min (250 k-points) on 16 vCPUs (AMD EPYC).", "r²SCAN single point (32 atoms, 540 k-points, spin-polarised): 13 min on 16 vCPUs (AMD EPYC).", "Together these used 5.5 vCPU-hours."]}}